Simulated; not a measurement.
{"formula": "Sr3Mn2GaO9", "space_group": "P-3m1", "property": "electric field gradients and quadrupole couplings", "method": {"name": "r²SCAN+U (U = 1.7 eV on Mn)", "program": "dft", "known_error": "In our tests on 74 crystals, none a known magnet or with a U, 83 quadrupole couplings lay typically 10% from the measured ones, but small ones can be far off, and in four salts with nearly degenerate d orbitals Fe's Mössbauer splittings were mostly 1.6 to 3 times too large."}, "notes": ["The gradients are for atoms at rest. Vzz is the tensor's principal value of largest size. A coupling is the size of eQVzz/h, for the isotope's tabulated quadrupole moment Q (Stone, IAEA, INDC(NDS)-0833, 2021). A site's number counts its element's sites in the structure's order.", "The gradients are those of the magnetic state, whose order, uneven filling of the orbitals or slight distortion can give a site a gradient or an asymmetry that the structure's symmetry forbids. Where it makes a site's atoms differ, the largest is given. An NQR line leaves out the hyperfine field of that order, which would split it.", "The remaining notes are on the crystal's structure and ground state.", "r²SCAN+U can choose the wrong magnetic order, or give one to a crystal that really has none."], "caution": "Some of these results are doubtful; see the notes after them.", "structure": {"cell": {"a": 5.424, "c": 6.65}, "sites": [["Sr", "1a", 0, 0, 0], ["Sr", "2d", "1/3", "2/3", 0.3326], ["Mn", "2d", "1/3", "2/3", 0.8304], ["Ga", "1b", 0, 0, 0.5], ["O", "3e", 0.5, 0, 0], ["O", "6i", 0.1698, 0.8302, 0.6715]], "relaxed_in": "r²SCAN+U (U = 1.7 eV on Mn)", "starting_structure": "a calculated one from the Alexandria database"}, "values": {"sites": {"Sr1": {"Vzz_1e21_V_per_m2": -0.12, "asymmetry": 0.0, "isotope": "87Sr", "quadrupole_coupling_size_MHz": 0.878, "highest_NQR_line_MHz": 0.146}, "Sr2": {"Vzz_1e21_V_per_m2": 0.14, "asymmetry": 0.0, "isotope": "87Sr", "quadrupole_coupling_size_MHz": 1.03, "highest_NQR_line_MHz": 0.172}, "Mn": {"Vzz_1e21_V_per_m2": -0.08, "asymmetry": 0.0, "isotope": "55Mn", "quadrupole_coupling_size_MHz": 0.6, "highest_NQR_line_MHz": 0.18}, "Ga": {"Vzz_1e21_V_per_m2": -0.06, "asymmetry": 0.0, "Vzz_axis": "along c", "isotope": "69Ga", "quadrupole_coupling_size_MHz": 0.245, "highest_NQR_line_MHz": 0.122}, "O1": {"Vzz_1e21_V_per_m2": 8.66, "asymmetry": 0.01, "isotope": "17O", "quadrupole_coupling_size_MHz": 5.36, "highest_NQR_line_MHz": 1.61}, "O2": {"Vzz_1e21_V_per_m2": 9.28, "asymmetry": 0.0, "isotope": "17O", "quadrupole_coupling_size_MHz": 5.74, "highest_NQR_line_MHz": 1.72}}}, "ground_state": {"method": "r²SCAN+U", "program": "dft", "energy_above_hull_meV_per_atom": 51, "magnetic_order": "ferromagnetic", "kind_of_order_is_decided_in_this_method": false}, "notes_on_the_results": {"notes": ["By Löwdin's projections, Ga's p orbital along the axis of Vzz holds 0.45 electrons, and the two across it 0.45 each on average. These counts move charge from anions to cations, so they compare only between sites with like neighbours, and to about 0.03 electron. In our tests an imbalance of under 0.2 electron followed the gradient poorly.", "At Sr1, Sr2, Mn, O1 and O2, a coarser mesh of k-points may change the gradient by up to a quarter, or by 0.04 × 10²¹ V/m² where it is small.", "The remaining notes are on the crystal's structure and ground state.", "The magnetic order is undecided, since the lowest states are too close to rank with confidence.", "The electrons with a U may settle in several states, and this is the lowest that a search found in this cell.", "The ground state's Fermi level lies about 0.4 eV below a gap of about 0.4 eV, with 1 hole between them for every 15 atoms.", "The crystal comes out as a metal with its U, which suits insulators: a U favours moments, and an order of charges or orbitals that would open a gap can be missed."]}, "run_times": {"this_property": ["r²SCAN+U single point with electric field gradients, 2 runs (15 atoms, spin-polarised): 23 s (1,152 k-points) and 24 s (486 k-points) on 16 vCPUs.", "r²SCAN+U single point (15 atoms, 486 k-points, spin-polarised): 30 s on 16 vCPUs (Intel Xeon).", "Together these used 21 vCPU-minutes."]}}